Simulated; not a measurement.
{"formula": "C6H10NNaO9S", "space_group": "P-1", "property": "orbital make-up of the electronic states", "method": {"name": "r²SCAN+rVV10, with Löwdin's projections of the states", "program": "our DFT code", "known_error": "In our tests on 61 crystals, our DFT code and VASP agreed within 0.05 eV on a centre and 1 point on a share nine times in ten, but another choice of orbitals often changes a share by 10 to 60% of itself, and typically moves a centre by 0.1 eV, or by 0.3 for an early metal's d and 0.7 for a metal's p."}, "notes": ["Our DFT code projects the states on free atoms' orbitals, made orthogonal by Löwdin's method, and our own script averages over energy, so counts and shares are approximate.", "A shell's centre is the mean energy of the middle 80% of its filled states, over all its element's atoms, and its marks are the means around their 10% and 90% points. Its count includes its share of the bonds, so a formally empty shell has one too.", "Energies are from the valence-band top, and states are counted down to −12 eV. A shell may have gaps between its marks, so its centre is a mean and needn't be a level. Weight in a distant band can pull a mark far out, and the centre too.", "The shares of the highest filled and the lowest empty state are means over any states that are degenerate with them. Those within 0.3 eV can differ, since a flatter band nearby can outweigh that state.", "The rest of the states lies in shells that aren't named, such as most elements' outer s, or in no orbital, as between the atoms. Most metals' empty p shells aren't projected on, so their neighbours' counts and shares take in part of that weight.", "The remaining notes are on the crystal's structure and ground state.", "The gap in r²SCAN+rVV10 is typically 20 to 30% too narrow, by our tests."], "caution": "Some of these results are doubtful; see the notes after them.", "values": {"filled_shells": {"C 2p": {"electrons_per_atom": 2.7, "centre_eV": -4.72, "lower_mark_eV": -9.4, "upper_mark_eV": -0.7}, "O 2p": {"electrons_per_atom": 4.8, "centre_eV": -3.49, "lower_mark_eV": -7.7, "upper_mark_eV": -1.2}, "N 2p": {"electrons_per_atom": 1.8, "centre_eV": -7.77, "lower_mark_eV": -8.4, "upper_mark_eV": -6.3}, "H 1s": {"electrons_per_atom": 0.5, "centre_eV": -6.34, "lower_mark_eV": -9.0, "upper_mark_eV": -3.5}, "S 3p": {"electrons_per_atom": 1.5, "centre_eV": -6.67, "lower_mark_eV": -10.4, "upper_mark_eV": -4.2}}, "shares_within_0.3_eV_of_the_valence_band_top_percent": {"C 2p": 63, "O 2p": 35, "the rest": 1}, "shares_within_0.3_eV_of_the_conduction_band_bottom_percent": {"O 2p": 43, "C 2p": 29, "N 2p": 26, "the rest": 3}, "shares_of_the_highest_filled_state_percent": {"C 2p": 72, "O 2p": 26, "N 2p": 1, "the rest": 1}, "shares_of_the_lowest_empty_state_percent": {"O 2p": 42, "C 2p": 31, "N 2p": 25, "the rest": 3}}, "structure": {"cell": {"a": 5.352, "b": 7.835, "c": 12.513, "alpha": 95.85, "beta": 94.92, "gamma": 96.77}, "sites": [["Na", "2i", 0.0707, 0.2867, 0.166], ["C", "2i", 0.2271, 0.844, 0.3954], ["C", "2i", 0.3102, 0.778, 0.301], ["C", "2i", 0.3443, 0.8188, 0.4967], ["C", "2i", 0.3617, 0.3436, 0.5994], ["C", "2i", 0.445, 0.275, 0.5029], ["C", "2i", 0.4838, 0.3176, 0.6964], ["O", "2i", 0.131, 0.7378, 0.0154], ["O", "2i", 0.1387, 0.397, 0.4077], ["O", "2i", 0.1877, 0.5086, 0.7917], ["O", "2i", 0.2441, 0.8878, 0.581], ["O", "2i", 0.2583, 0.9123, 0.7934], ["O", "2i", 0.308, 0.0875, 0.0711], ["O", "2i", 0.2941, 0.2547, 0.874], ["O", "2i", 0.367, 0.2349, 0.3181], ["O", "2i", 0.3869, 0.4972, 0.1194], ["N", "2i", 0.3079, 0.3048, 0.4046], ["H", "2i", -0.0179, 0.7252, 0.0554], ["H", "2i", 0.0684, 0.9182, 0.3952], ["H", "2i", 0.2319, 0.6503, 0.0393], ["H", "2i", 0.2156, 0.7992, 0.2243], ["H", "2i", 0.2027, 0.4171, 0.5963], ["H", "2i", 0.2518, 0.965, 0.0459], ["H", "2i", 0.2497, 0.0353, 0.8105], ["H", "2i", 0.3207, 0.8684, 0.653], ["H", "2i", 0.346, 0.1426, 0.0074], ["H", "2i", 0.4106, 0.8949, 0.8386], ["S", "2i", 0.3861, 0.406, 0.8193]], "relaxed_in": "r²SCAN+rVV10", "starting_structure": "a measured one from the Crystallography Open Database"}, "ground_state": {"method": "r²SCAN+rVV10", "program": "our DFT code", "energy_above_hull_meV_per_atom": 244, "magnetic_order": "none"}, "notes_on_the_results": {"notes": ["What a shell has below the lowest energy that is counted, as in the 2s bands of N, O and F, is left out, so its count can be short. That limit may run through a band here, so the marks and centres of S 3p may depend on it.", "The remaining notes are on the crystal's structure and ground state.", "Its volume ends 7% smaller than in the measured structure from which it began. The calculation leaves out thermal and zero-point expansion."]}, "run_times": {"this_property": ["Our DFT code, r²SCAN+rVV10 single point with density of states (56 atoms, 60 k-points, 385-point k-mesh for the density of states): 2.1 min on 16 vCPUs (AMD EPYC)."]}}